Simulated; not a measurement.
{"property": "migration barrier of a dopant or an impurity", "host": "TaN", "host_structure": "WC-type", "guest": "Cr", "defect": "Cr on a site of Ta, paired with a vacancy of Ta", "definition": "The highest point of the lowest path that was found on which the guest can travel without end in at least one direction, counted from the defect's lowest form (a form is a relaxed local minimum). As for diffusion in equilibrium, the path needn't pass through that form, though a guest that starts there has to get out of it first. Only paths on which the vacancy stays within 4.2 Å of the guest's site count, so the path has any way that the vacancy needs round the guest as well as their exchange. At most one host atom may be on a site of another element, and it has to stay near the guest. It leaves out the energy to form the vacancy.", "method": "Plane-wave PAW DFT in our DFT code, on the host's r²SCAN lattice, with the supercell fixed and all atoms free. Forms were relaxed from many starts and joined by climbing-image elastic bands, in r²SCAN at 420 eV, in 96 sites with 2×2×2 k-points. In all it took 20 relaxations and 23 bands in r²SCAN. r²SCAN's barrier is from single points on the deciding structures, at 520 eV with 5×5×4 k-points. The moments were free, from one start in which none was reversed. There is no zero-point, thermal, spin–orbit or added dispersion term.", "known_errors": "r²SCAN missed 10 measured activation energies of solutes in Cu and Al by 0.23 eV on average (at worst 0.56 too low). No other host was checked. The search can miss a lower form or path. A second one, with other random starts and twice the effort, moved 3 of 97 barriers by over 0.1 eV. VASP, on the same structures, came within 0.02 eV of 18 r²SCAN barriers of closed-shell defects in hosts with a gap, on average, and 0.11 at worst.", "migration_barrier_eV": {"r2SCAN": 3.22}, "r2SCAN_barrier_is_for_travel": "within the (0 0 1) plane", "highest_hop_in_which_the_guest_moves": {"top_over_the_lowest_form_eV": {"r2SCAN": 2.29}, "top_over_its_own_lower_end_in_r2SCAN_as_relaxed_eV": 2.27}, "directions": {"about": "These are r²SCAN's as relaxed, and those by extent count from form A. Directions and planes are in the conventional cell, and stand for their equivalents, which together may span more dimensions than one path does. All but the lowest had a lighter search, and so are upper bounds.", "r2SCAN_barriers_by_extent_of_travel_eV": {"within the (0 0 1) plane": 3.22, "in all three dimensions": 4.24}}, "path": {"about": "Structures and energies here are r²SCAN's as relaxed, before the final single points, and energies count from form A. A letter stands for all of a form's copies by symmetry, and a hop may be taken either way. Up to five of the lowest forms are listed, with those on the path. Other atoms than those named may lie well off their sites.", "forms": {"A": {"r2SCAN_energy_eV": 0.0, "is": "Cr on a site of Ta, with a site of Ta empty 2.9 Å from its own. Nearest to the guest are 4 N at 2.15 Å and 2 N at 2.44 Å."}, "B": {"r2SCAN_energy_eV": 0.23, "is": "Cr between the sites, which leaves two sites empty, 2.9 Å apart. Nearest to the guest are 3 N at 1.90 Å."}, "C": {"r2SCAN_energy_eV": 0.3, "is": "Cr on a site of Ta, with a site of Ta empty 4.1 Å from its own. Nearest to the guest are 6 N at 2.09 to 2.24 Å."}, "D": {"r2SCAN_energy_eV": 0.32, "is": "Cr 0.7 Å from a site of Ta, with a site of Ta empty 2.9 Å from its own. Nearest to the guest are 3 N at 2.01 Å."}, "E": {"r2SCAN_energy_eV": 2.3, "is": "Cr 0.4 Å from a site of Ta, with a site of Ta empty 2.9 Å from its own. Nearest to the guest are 2 N at 2.02 Å, 2 N at 2.22 Å, 1 Ta at 2.39 Å and 2 N at 2.47 Å."}}, "hops": [{"hop": 1, "between": ["A", "E"], "largest_moves": "Ta by 1.6 Å", "r2SCAN_energies_along_it_eV": [0.0, 0.89, 1.96, 2.41, 2.3, 2.3]}, {"hop": 2, "between": ["A", "A"], "largest_moves": "Ta by 2.8 Å and Cr by 0.4 Å", "r2SCAN_energies_along_it_eV": [0.0, 0.2, 1.38, 2.67, 3.22, 2.71, 1.43, 0.21, 0.02], "is_the_highest": true, "its_moments_or_occupations_change_on_the_way": true}, {"hop": 3, "between": ["A", "A"], "largest_moves": "Cr by 3.0 Å", "r2SCAN_energies_along_it_eV": [0.0, 0.14, 0.69, 1.63, 2.25, 1.64, 0.69, 0.12, -0.02]}], "a_sequence_of_hops_that_repeats": [1, 1, 2, 3], "at_the_highest_saddle": "Nearest to the guest are 4 N at 2.16 Å and 2 N at 2.42 Å."}, "r2SCAN_as_relaxed_by_sites_in_the_supercell_eV": {"96": 3.22}, "structures": {"about": "The cells are the host's r²SCAN ones. The atoms are those within 4.5 Å of the guest, in Å from it, as r²SCAN relaxed them. The saddle needn't lie beside the lowest form.", "space_group": "P-6m2 (187)", "conventional_cell_ang": [[2.936, 0.0, 0.0], [-1.468, 2.543, 0.0], [0.0, 0.0, 2.885]], "supercell_ang": [[0.0, -10.171, 0.0], [-8.808, 5.085, 0.0], [0.0, 0.0, -11.538]], "lowest_form": ["Cr 0.00 0.00 0.00", "N -1.46 -0.66 -1.44", "N -1.46 -0.66 1.44", "N 1.42 -0.68 -1.47", "N 1.42 -0.68 1.47", "N 0.06 1.96 -1.46", "N 0.06 1.96 1.46", "Ta 1.49 -2.25 0.00", "Ta -1.45 -2.34 0.00", "Ta 0.04 0.21 -2.84", "Ta 0.04 0.21 2.84", "Ta -2.88 0.19 0.00", "Ta -1.39 2.73 0.00", "Ta 1.51 2.73 0.00", "N 0.03 -3.18 -1.43", "N 0.03 -3.18 1.43", "N -2.88 1.89 -1.42", "N -2.88 1.89 1.43", "N 2.96 2.01 -1.47", "N 2.96 2.01 1.47", "Ta -1.44 -2.33 -2.88", "Ta -1.44 -2.33 2.88", "Ta 1.49 -2.32 -2.88", "Ta 1.49 -2.32 2.88", "Ta 2.97 0.21 -2.74", "Ta 2.97 0.21 2.75", "Ta -2.90 0.21 -2.88", "Ta -2.90 0.21 2.88", "Ta -1.42 2.75 -2.88", "Ta -1.42 2.75 2.88", "Ta 1.51 2.77 -2.88", "Ta 1.51 2.77 2.88"], "highest_saddle": ["Cr 0.00 0.00 0.00", "N -1.28 -0.99 -1.43", "N -1.28 -0.99 1.43", "N 0.22 1.60 -1.43", "N 0.22 1.60 1.43", "N 1.60 -0.92 -1.57", "N 1.60 -0.92 1.57", "Ta -2.72 -0.16 0.00", "Ta -1.22 2.43 0.00", "Ta 0.19 -0.11 -2.87", "Ta 0.19 -0.11 2.87", "Ta -1.27 -2.69 0.00", "Ta 1.69 2.45 0.00", "Ta 2.58 -1.50 0.00", "N -2.68 1.55 -1.46", "N -2.68 1.55 1.46", "N 0.10 -3.54 -1.48", "N 0.10 -3.54 1.48", "N 3.11 1.69 -1.48", "N 3.11 1.69 1.48", "Ta -2.74 -0.12 -2.89", "Ta -2.74 -0.12 2.89", "Ta -1.27 2.43 -2.89", "Ta -1.27 2.43 2.89", "Ta -1.29 -2.67 -2.88", "Ta -1.29 -2.67 2.88", "Ta 1.66 2.45 -2.88", "Ta 1.66 2.45 2.88", "Ta 3.12 -0.09 -2.82", "Ta 3.12 -0.09 2.82", "Ta 1.64 -2.66 -2.82", "Ta 1.64 -2.66 2.82"]}, "warnings_in_any_run_including_those_set_aside": {"cutoff_below_recommended": "The cutoff of 420 eV is below the recommended 500 eV.", "changed_orbitals": "An atom's p, d or f electrons moved to other orbitals or atoms between two SCF runs.", "lost_moment": "At the last end point: An atom or the cell lost its initial magnetic moment.", "neb_electronic_states": "The barrier may be based on energies from two different electronic states.", "neb_end_point": "The last end point has a residual force of 0.0635 eV/Å, so the barrier from this end point is underestimated.", "changed_spin": "The magnetic moment of an atom or the cell changed by 0.7 Bohr magnetons between two SCF runs.", "cancelled_moments": "The cell lost its initial net magnetic moment because other atoms' moments oppose the ones you set."}, "run_times": ["a stretch of the search, which is many r²SCAN relaxations and elastic bands, in our DFT code, 6 runs (95 atoms): 1,795 to 8,272 s each on 16 vCPUs (AMD EPYC).", "r²SCAN single point, at the higher cutoff and on the finer mesh, in our DFT code, 5 runs (95 atoms): 697 to 1,064 s each on 16 vCPUs (AMD EPYC).", "r²SCAN single point, at the higher cutoff and on the finer mesh, in our DFT code, 5 runs (95 atoms): 391 to 679 s each on 32 vCPUs (AMD EPYC)."]}